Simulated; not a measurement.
{"formula": "Cs6Cl5F", "space_group": "C2/m", "property": "band gap", "method": {"name": "HSE06, without phonons or spin–orbit coupling, but for the values that name the coupling", "program": "dft"}, "structure": {"cell": {"a": 8.288, "b": 14.347, "c": 8.253, "beta": 109.76}, "sites": [["Cs", "4i", 0.2763, 0, 0.7367], ["Cs", "8j", 0.2303, 0.3465, 0.7332], ["Cl", "2a", 0, 0, 0], ["Cl", "4g", 0, 0.3233, 0], ["Cl", "4h", 0, 0.1639, 0.5], ["F", "2d", 0, 0.5, 0.5]], "relaxed_in": "r²SCAN+rVV10", "starting_structure": "a calculated one from the Alexandria database"}, "values": {"band_gap_eV": 6.26, "gap_type": "direct", "valence_top_at": "Γ", "conduction_bottom_at": "Γ", "least_direct_gap_eV": 6.26, "band_gap_with_spin_orbit_eV": 6.23}, "ground_state": {"method": "r²SCAN+rVV10", "program": "dft", "energy_above_hull_meV_per_atom": 54, "band_gap_eV": 5.44, "magnetic_order": "none"}, "notes_on_the_results": {"notes": ["The gap with spin–orbit coupling is HSE06's, less the 0.03 eV that the coupling takes from the gap in r²SCAN on this structure."], "on_the_method": {"known_error": "In our tests on 19 halides to which it gave over 6 eV, HSE06 was 2 eV narrower than the measured gap on average."}}, "run_times": {"this_property": ["HSE06 single point with band energies (12 atoms, 18 k-points, bands at 7 k-points): 22 s on 16 vCPUs (Intel Xeon).", "r²SCAN single point, 2 runs (12 atoms): 13 s (3×3×3 k-mesh) and 31 s (100 k-points) on 4 vCPUs (Intel Xeon).", "r²SCAN single point with band energies, 2 runs (12 atoms, 3×3×3 k-mesh): 15 s (bands at 48 k-points) and 43 s (bands at 75 k-points) on 16 vCPUs (Intel Xeon).", "r²SCAN+SOC single point with band energies (12 atoms, 3×3×3 k-mesh, with a search for the band edges over many further k-points): 13 s on 16 vCPUs (Intel Xeon).", "Together these used 28 vCPU-minutes.", "Of these, the runs added for a study of the band edges with spin–orbit coupling (methods run: r²SCAN, r²SCAN+SOC) used 22 vCPU-minutes.", "A calculation may also rest on runs that weren't added for it."]}}